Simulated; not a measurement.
{"formula": "CaFe3Si2O8(OH)", "space_group": "Pnma", "property": "refractive index and optical absorption", "method": {"name": "r²SCAN+U by independent particles, moved to HSE06's gap, without excitons, local fields, phonons or spin–orbit coupling", "program": "dft", "known_error": "We have no test on magnets, and in our tests on 54 other crystals with direct gaps over 1.2 eV, it missed the refractive index measured below the gap by 3% on average."}, "notes": ["In a magnet one shift for all transitions is crude, and those within an ion's own shell, which colour many such crystals, are missing.", "The onsets share the error of HSE06's gap. In our tests on 44 magnetic insulators of 3d metals, HSE06 missed the measured gap, mostly an edge of absorption, by 0.7 eV on average, and was usually too wide.", "Coordinates of k are in the reciprocal axes of the conventional cell.", "The remaining notes are on the crystal's structure and ground state.", "In our tests on oxides, the gap in r²SCAN with a U missed measured ones by 0.5 eV on average, and was about as often too wide as too narrow.", "r²SCAN+U can choose the wrong magnetic order, or give one to a crystal that really has none."], "caution": "The crystal's structure or ground state is in some doubt; see the notes after the results.", "values": {"refractive_index_at_long_wavelengths": 2.01, "electronic_permittivity": 4.09, "refractive_index_at_589_nm": 1.38, "refractive_index_at_589_nm_by_polarisation": {"along a": 1.88, "along b": 0.38, "along c": 1.88}, "birefringence_at_long_wavelengths": 0.486, "birefringence_at_589_nm": 1.5, "abbe_number": null, "onset_of_direct_absorption_at_1_per_μm_eV": 1.61, "onset_above_band_gap_eV": 0.01, "onset_of_direct_absorption_at_10_per_μm_eV": 1.66, "direct_absorption_at_589_nm_per_μm": 18, "efficiency_of_an_ideal_solar_cell_0.5_μm_thick_by_direct_absorption_percent": 18.3}, "measured": ["Measured: refractive index 1.87 (ilvaite, at 589 nm, middle principal value).", "Measured: refractive index 1.883 (ilvaite, at 589 nm, greatest principal value)."], "structure": {"cell": {"a": 13.127, "b": 5.816, "c": 8.805}, "sites": [["Ca", "4c", 0.1875, 0.25, 0.1305], ["Fe", "4c", 0.4433, 0.25, 0.2582], ["Fe", "8d", 0.1107, 0.5165, 0.4483], ["H", "4c", 0.2704, 0.25, 0.432], ["Si", "4c", 0.1772, 0.25, 0.7716], ["Si", "4c", 0.459, 0.25, 0.6294], ["O", "4c", 0.0835, 0.25, 0.8983], ["O", "4c", 0.2009, 0.25, 0.3908], ["O", "4c", 0.2742, 0.25, 0.8896], ["O", "4c", 0.3992, 0.25, 0.4713], ["O", "4c", 0.4923, 0.25, 0.0307], ["O", "8d", 0.0656, 0.5173, 0.2267], ["O", "8d", 0.1698, 0.0166, 0.6693]], "relaxed_in": "r²SCAN+U (U = 2.5 eV on Fe)", "starting_structure": "a calculated one from the Materials Project"}, "ground_state": {"method": "r²SCAN+U", "program": "dft", "energy_above_hull_meV_per_atom": 0, "magnetic_order": "antiferromagnetic"}, "notes_on_the_results": {"notes": ["Every transition is moved up by 0.67 eV, which makes the least direct gap 1.60 eV, as in HSE06. That is also its band gap.", "The transition across r²SCAN+U's least direct gap, at the zone-boundary point k = (0, 0.5, 0), is forbidden or nearly so: its Kane energy 2|p|²/m is under 0.01 eV. No transition at that point up to 3.0 eV higher has a mean Kane energy of 1 eV. But absorption is strong just above that gap, so the transition across the least direct gap doesn't describe the edge.", "Some polarisation reaches 1 per μm at 1.60 eV, but from 2.15 to 2.91 eV none does, and only at 2.94 eV do they all. By axis, it is first reached at 1.63 eV along a, 1.60 eV along b and 2.93 eV along c. In between, the strongest absorption falls back to 0.00 per μm, at 2.24 eV.", "Up to 9 eV, the mean ε₂, smoothed by 0.1 eV, has peaks of 5.2 at 1.7 eV and 0.60 at 5.0 eV.", "Light of 589 nm lies above the direct gap, so the index there is the real part of a complex one, which we haven't tested and which can change fast with the wavelength. The mean index doesn't rise from 656 nm to 486, where it is 1.74 and 1.65, so it has no Abbe number.", "The mean indices, the absorption, its onsets and the efficiency are from n and k averaged over the three principal polarisations, whose permittivities are the eigenvalues of the complex tensor. The electronic permittivity is the mean of those eigenvalues in the static limit, and so needn't be the mean index squared. At 589 nm the three polarisations have indices of 0.38, 1.88 and 1.88, and coefficients 4πk/λ of 55, under 0.01 and under 0.01 per μm. Where the polarisations differ much, a real film or powder can be far from their mean, depending on its grains' size and orientation. For the first polarisation, ε₁ is negative, and a flat face would reflect 82% of the light, so the coefficient says how fast light dies away inside the crystal, and not how much of a beam is absorbed. Strong transitions at lower photon energies push at least one polarisation's ε₁ near or below zero there. Local fields and those transitions' lifetimes would move and weaken that resonance, so the values at this wavelength are only rough.", "Sunlight (AM1.5G) offers 25.4 mA/cm² above the band gap of 1.60 eV, of which a film 500 nm thick on a mirror, with no reflection at its front, absorbs 15.4. With only the radiative loss of a perfect absorber with that gap, a film's efficiency would be 18.3%.", "At photon energies where a polarisation has a negative ε₁ and an ε₂ under 0.05, it reflects light and hardly absorbs it, so its k counts as zero in the absorption, the onsets and the efficiency. That holds for a uniform film, and for these smeared lines, which have no far tails. Lines with tails could absorb much of that light, and so could a film of very fine grains, unless all three ε₁ are negative. Counting that k would raise the efficiency from 18.3 to 21.9%.", "The remaining notes are on the crystal's structure and ground state.", "The lowest calculated mixture of competing phases rests on the fitted energy of Fe, with which that metal's compounds are usually off by 0.1 eV for each of its atoms, and seldom by over 0.3. Alloys and other metal-rich compounds of Fe are left out in r²SCAN+U, and one of them might lower the mixture."]}, "run_times": {"this_property": ["HSE06 single point with band energies (64 atoms, 8 k-points, bands at 4 k-points, spin-polarised): 2.6 min on 32 vCPUs (Intel Xeon).", "r²SCAN+U single point with independent-particle optics (64 atoms, 60 k-points, 30-point k-mesh for the optics, 481 bands, k·p interpolation between the k-points, spin-polarised): 6.4 min on 16 vCPUs (Intel Xeon).", "r²SCAN+U single point with independent-particle optics (64 atoms, 60 k-points, 1 k-point for the optics, 157 empty bands, spin-polarised): 13 min on 16 vCPUs (Intel Xeon).", "Together these used 6.5 vCPU-hours."]}}